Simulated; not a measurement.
{"formula": "LaMoN3", "space_group": "C2/c", "property": "Seebeck coefficient against doping and temperature", "of": {"carriers": "electrons"}, "method": {"name": "Boltzmann equation at a constant relaxation time, on r²SCAN's bands with spin–orbit coupling", "program": "The DFT code and BoltzTraP2 26.3.1", "known_error": "In our only tests with gaps over 1 eV in r²SCAN, on three oxides and TiCoSb, whose gaps reach 2.2 eV, it fell short of all 14 measured coefficients, typically by a third."}, "notes": ["BoltzTraP2 interpolated the bands from 242 k-points that symmetry leaves distinct, and misses further points near the edges by about 2 meV.", "Each mass is that of one parabolic band with as many electrons and the same conductivity or Seebeck coefficient.", "The values without an axis are for grains of all orientations side by side. In so low a symmetry the axes are the conductivity's principal ones, which are found anew at each doping and temperature.", "While one sign of carrier conducts, the coefficient depends on how the relaxation time changes with energy, and not on its length. The second set of values has scattering in proportion to the density of states, which in doped crystals missed measurements by more, nearly always falling short, and sometimes had the wrong sign.", "Doping only moves the Fermi level in the static crystal's bands, which is crude at 10²¹ per cm³. Phonon drag and polarons are left out, and whether the crystal can be so doped or so heated isn't calculated.", "The remaining notes are on the crystal's structure and ground state.", "The gap in r²SCAN is typically 20 to 30% too narrow, by our tests."], "caution": "Some of these results are doubtful; see the notes after them.", "structure": {"cell": {"a": 10.797, "b": 10.099, "c": 6.294, "beta": 107.72}, "sites": [["La", "4e", 0, 0.0927, 0.25], ["La", "4e", 0, 0.6833, 0.25], ["Mo", "8f", 0.2093, 0.4102, 0.2539], ["N", "8f", 0.1149, 0.112, 0.6545], ["N", "8f", 0.1333, 0.2594, 0.1453], ["N", "8f", 0.1506, 0.4778, 0.4986]], "relaxed_in": "r²SCAN", "starting_structure": "a calculated one from the Materials Project"}, "values": {"net_doping_per_cm3": [1e+18, 1e+19, 1e+20, 1e+21], "seebeck_coefficient_microvolt_per_K": {"300 K": [-689, -491, -296, -114], "600 K": [-757, -559, -360, -164], "900 K": [-794, -596, -397, -201]}, "seebeck_coefficient_with_scattering_by_density_of_states_microvolt_per_K": {"300 K": [-611, -414, -222, -66], "600 K": [-717, -518, -322, -139], "900 K": [-772, -574, -377, -187]}, "seebeck_coefficient_by_axis_microvolt_per_K": {"best conducting": {"300 K": [-689, -491, -295, -111], "600 K": [-749, -551, -352, -154], "900 K": [-780, -582, -383, -184]}, "second": {"300 K": [-700, -502, -306, -125], "600 K": [-772, -574, -376, -181], "900 K": [-814, -615, -417, -222]}, "third": {"300 K": [-678, -480, -285, -111], "600 K": [-767, -569, -372, -183], "900 K": [-816, -618, -420, -226]}}, "conductivity_over_relaxation_time_1e18_per_ohm_m_s": {"300 K": [0.012, 0.12, 1.2, 9.2], "600 K": [0.0074, 0.074, 0.73, 6.3], "900 K": [0.0055, 0.055, 0.54, 4.9]}, "conductivity_over_relaxation_time_by_axis_1e18_per_ohm_m_s": {"best conducting": {"300 K": [0.024, 0.24, 2.3, 18], "600 K": [0.014, 0.14, 1.4, 12], "900 K": [0.0099, 0.099, 0.97, 8.6]}, "second": {"300 K": [0.0071, 0.071, 0.69, 5.7], "600 K": [0.0048, 0.048, 0.47, 4.2], "900 K": [0.0038, 0.038, 0.38, 3.5]}, "third": {"300 K": [0.0059, 0.059, 0.56, 4.0], "600 K": [0.0036, 0.035, 0.35, 3.0], "900 K": [0.0028, 0.028, 0.28, 2.6]}}, "fermi_level_above_the_conduction_band_bottom_eV": {"300 K": [-0.15, -0.08, -0.02, 0.05], "600 K": [-0.36, -0.24, -0.12, 0.02], "900 K": [-0.58, -0.4, -0.22, -0.03]}, "conductivity_mass_in_electron_masses": {"300 K": [2.3, 2.3, 2.4, 3.1], "600 K": [3.8, 3.8, 3.9, 4.5], "900 K": [5.1, 5.1, 5.2, 5.7]}, "seebeck_mass_in_electron_masses": {"300 K": [4.6, 4.6, 4.6, 4.2], "600 K": [3.8, 3.8, 3.8, 3.5], "900 K": [3.4, 3.4, 3.4, 3.2]}, "highest_power_factor_over_relaxation_time_1e10_W_per_m_K2_s": {"300 K": 15, "600 K": 17, "900 K": 20}, "doping_at_that_power_factor_per_cm3": {"300 K": 4e+20, "600 K": 7e+20, "900 K": 1e+21}, "seebeck_coefficient_at_that_power_factor_microvolt_per_K": {"300 K": -175, "600 K": -194, "900 K": -201}, "gap_of_these_bands_eV": 2.41}, "ground_state": {"method": "r²SCAN", "program": "dft", "energy_above_hull_meV_per_atom": 0, "magnetic_order": "none"}, "notes_on_the_results": {"notes": ["The bands have a gap of 2.41 eV, against a gap of 2.41 eV without spin–orbit coupling. r²SCAN puts empty f bands too low and filled ones too high, so these results would be unreliable if the narrow f bands of La lay near a band edge, which this calculation doesn't tell.", "Within 0.3 eV of their bottom, the conduction bands have minima at a point near k = (0.9, 0, −0.15) (2 valleys), at a point near k = (0.27, 0, −0.27) (2 valleys, 0.01 eV higher), at the zone-boundary point k = (0, 0, 0.5) (one valley, 0.14 eV higher) and at a point near k = (0.03, 0, 0.37) (2 valleys, 0.21 eV higher). Here k is in the reciprocal axes of the conventional cell. Valleys with a barrier of under 15 meV between them count as one.", "The highest power factor is sought among the dopings of 10¹⁷ to 10²¹ per cm³ that give the coefficient the carriers' own sign, and leave the Fermi level within 0.5 eV of the gap. At 900 K it is still rising at one of those limits."]}, "run_times": {"this_property": ["r²SCAN+SOC single point with band energies, 3 runs (20 atoms, 36 k-points): from 54 s (bands at 39 k-points) to 2.1 min (bands at 118 k-points) on 16 vCPUs (Intel Xeon), summing to 5.1 min.", "BoltzTraP2, band interpolation and Boltzmann transport (20 atoms, 20 bands, 242 irreducible k-points): 6 s on 4 vCPUs (AMD EPYC).", "BoltzTraP2, band interpolation and search for valleys (20 atoms, 20 bands, 242 irreducible k-points): 3 s on 4 vCPUs (AMD EPYC).", "Together these used 82 vCPU-minutes."]}}